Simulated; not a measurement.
{"material": "Ba₀.₅Ca₀.₅Hf₀.₂₅Ti₀.₇₅O₃/BaTiO₃ on AgNbO₃(001)", "family": "junctions of perovskite oxides", "design": {"substrate": "AgNbO3", "face": "001", "first": "Ba0.5Ca0.5Hf0.25Ti0.75O3", "second": "BaTiO3"}, "junction": "Ba₀.₅Ca₀.₅Hf₀.₂₅Ti₀.₇₅O₃/BaTiO₃ on AgNbO₃(001)", "structure": "perovskite", "substrate": "AgNbO₃", "face": "(001)", "method": {"program": "dft", "version": "0.2.0 for most permittivities and relaxations of superlattices", "settings": "PAW at 520 eV. Each layer is relaxed in r²SCAN as a strained bulk crystal. Its band edges are those of a dielectric-dependent hybrid, which is PBE0 with its share of exact exchange set once to the inverse of the layer's electronic permittivity in r²SCAN. r²SCAN adds the shifts from a finer k-mesh and from spin–orbit coupling. The potentials at the atoms of an r²SCAN superlattice line up the two layers, whose middles are held while the interfaces relax, and the barriers are the mean of its two interfaces'."}, "check_against_measurements": {"summary": "The barrier for holes was compared with five measured junctions (Schafranek et al., 2011; Treske et al., 2015; Baniecki et al., 2017; Kim et al., 2019; Hoffmann et al., 2026), which are too few for a verdict. Two of the five are photoemission values that their authors think 0.3 and 0.4 eV too small, and two more junctions were left out since laboratories disagree. Its mean error was 0.58 eV in a value, more than the measured values' mean size of 0.34 eV, and 0.43 eV in a change between two junctions, which beats predicting no change (0.73 eV) only through one of the five. Two barriers calculated as 1.1 eV were measured as 0.16 and 0.30 eV, and one calculated as −0.54 eV as 0.15 eV. HSE06, which hadn't been chosen beforehand, did better on the same five, with 0.37 eV in a value and 0.16 eV in a change. The barrier for electrons did worse than predicting no change, with a mean error of 1.2 eV on six junctions, whose values were derived from valence offsets and gaps, or from tunnelling fits that their authors call underestimates (Kim et al., 2017 and 2019; Cho et al., 2021). Alloys and the gaps are unchecked.", "properties": {"barrier for holes": {"bar": "missed, with too few cases, an error in a change of 0.43 eV, against a bar of 0.35 and 0.73 for predicting no change, and an error in a value of 0.58 eV, against a bar of 0.17", "least_change_taken_as_resolved": "0.75 eV"}}, "failed": {"barrier for electrons": "an error in a change of 0.83 eV, against a bar of 0.13 and 0.27 for predicting no change"}}, "warnings": "An alloy is one small ordered cell, the interfaces are undoped, and the atoms don't vibrate. Whether a layer could be grown, or would relax its strain, separate or take another structure, is untested. Each bulk layer keeps a centre of inversion, so a ferroelectric is calculated unpolarised. The superlattice's free planes can polarise. In five junctions with a titanate, barring their moves in the plane changed the r²SCAN line-up by up to 0.05 eV. Relaxed in the DFT code's r²SCAN, eleven alloys' lattice constants lay from 0.1% below to 0.8% above the interpolated ones, so an alloy's strains can be out by that much. Two B cations in equal amounts are in rock-salt order, whose gap may be far from a random alloy's. The layers share an AO plane at one interface and a BO₂ plane at the other, and the barriers are the mean of the two. Those planes leave no charge even where the cations' valences differ, so any electron gas is left out.", "definitions": "The barrier for electrons is the second layer's conduction edge less the first's, and that for holes is the first's valence edge less the second's. Of the four methods, the last is the result, and the only one that the check against measurements speaks of. The substrate only sets the lattice in the plane. Strain is positive under tension, against a lattice that in an alloy is interpolated linearly between calculated ones.", "barriers_from_the_first_layer_into_the_second_eV": {"r²SCAN": {"electrons": 0.117, "holes": -0.364}, "HSE06": {"electrons": 0.072, "holes": -0.341}, "dielectric-dependent hybrid": {"electrons": 0.014, "holes": -0.453}, "that hybrid with spin–orbit coupling": {"electrons": 0.005, "holes": -0.433}}, "calculated_alignment": "between straddling and staggered, as one barrier is under 0.1 eV", "layers": [{"material": "Ba₀.₅Ca₀.₅Hf₀.₂₅Ti₀.₇₅O₃", "is_an_ordered_model_of_an_alloy": true, "strains_along_the_cell_vectors_in_the_plane_percent": [-0.57, -0.57], "principal_strains_in_the_plane_percent": [-0.57, -0.57], "strain_along_the_growth_percent": 1.18, "mean_bonds_A": {"Hf–O": 2.061, "Ti–O": 1.971}, "mean_B_O_B_angles_degrees": {"in the plane": 166.6, "across the plane": 165.2}, "electronic_permittivity_r2scan": 5.36, "share_of_exact_exchange": 0.187, "orbitals_of_the_edges_r2scan": {"valence": {"O 2p": 0.967, "Ba 5p": 0.026}, "conduction": {"O 2p": 0.009, "Ti 3d": 0.987}}, "gap_eV": {"r²SCAN": 2.408, "HSE06": 3.493, "dielectric-dependent hybrid": 3.647, "that hybrid with spin–orbit coupling": 3.625}, "structure_before_relaxing_A": {"symbols": ["O", "O", "O", "O", "O", "O", "O", "O", "O", "O", "O", "O", "Hf", "Ti", "Ti", "Ti", "Ba", "Ca", "Ba", "Ca"], "cell": [[5.555, 0.0, 0.0], [0.0, 5.555, 0.0], [0.0, 0.0, 7.928277]], "positions": [[1.249875, 1.527625, -0.198212], [4.027375, 1.249875, 0.198212], [1.527625, 4.305125, -0.198212], [4.305125, 4.027375, 0.198212], [0.277743, 0.0, 1.982069], [2.499757, 2.7775, 1.982069], [1.249875, 1.527625, 4.162351], [4.027375, 1.249875, 3.765926], [1.527625, 4.305125, 4.162351], [4.305125, 4.027375, 3.765926], [-0.277743, 0.0, 5.946208], [3.055243, 2.7775, 5.946208], [0.0, 0.0, 0.0], [2.7775, 2.7775, 0.0], [0.0, 0.0, 3.964139], [2.7775, 2.7775, 3.964139], [2.7775, 0.0, 1.982069], [0.0, 2.7775, 1.982069], [2.7775, 0.0, 5.946208], [0.0, 2.7775, 5.946208]]}, "structure_after_relaxing_A": {"symbols": ["O", "O", "O", "O", "O", "O", "O", "O", "O", "O", "O", "O", "Hf", "Ti", "Ti", "Ti", "Ba", "Ca", "Ba", "Ca"], "cell": [[5.555, 0.0, 0.0], [0.0, 5.555, 0.0], [-0.006123, 0.005937, 7.994028]], "positions": [[1.193003, 1.663177, 7.723134], [3.944057, 1.254778, -0.01067], [1.604819, 4.306159, 8.004698], [4.355874, 3.89776, 0.270894], [0.108214, 0.245335, 2.061641], [2.555309, 2.659254, 2.024836], [1.308859, 1.46879, 4.20876], [4.169432, 1.397238, 4.012501], [1.379444, 4.163698, 3.981527], [4.240017, 4.092147, 3.785267], [5.440663, -0.239398, 5.932387], [2.993568, 2.901683, 5.969191], [0.0, 0.0, -0.0], [2.7775, 2.7775, 0.0], [-0.003062, 0.002968, 3.997014], [2.774438, 2.780468, 3.997014], [2.807428, -0.027351, 2.048755], [0.068992, 2.727519, 2.110485], [2.741448, 0.033288, 5.945273], [-0.075116, 2.833417, 5.883543]]}}, {"material": "BaTiO₃", "is_an_ordered_model_of_an_alloy": false, "strains_along_the_cell_vectors_in_the_plane_percent": [-1.66, -1.66], "principal_strains_in_the_plane_percent": [-1.66, -1.66], "strain_along_the_growth_percent": 1.26, "mean_bonds_A": {"Ti–O": 1.983}, "mean_B_O_B_angles_degrees": {"in the plane": 180.0, "across the plane": 180.0}, "electronic_permittivity_r2scan": 6.01, "share_of_exact_exchange": 0.166, "orbitals_of_the_edges_r2scan": {"valence": {"O 2p": 1.0}, "conduction": {"Ti 3d": 1.0}}, "gap_eV": {"r²SCAN": 2.162, "HSE06": 3.224, "dielectric-dependent hybrid": 3.208, "that hybrid with spin–orbit coupling": 3.197}, "structure_before_relaxing_A": {"symbols": ["O", "O", "O", "O", "O", "O", "O", "O", "O", "O", "O", "O", "Ti", "Ti", "Ti", "Ti", "Ba", "Ba", "Ba", "Ba"], "cell": [[5.555, 0.0, 0.0], [0.0, 5.555, 0.0], [0.0, 0.0, 8.06883]], "positions": [[1.249875, 1.527625, -0.201743], [4.027375, 1.249875, 0.201743], [1.527625, 4.305125, -0.201743], [4.305125, 4.027375, 0.201743], [0.277719, 0.0, 2.017207], [2.499781, 2.7775, 2.017207], [1.249875, 1.527625, 4.236158], [4.027375, 1.249875, 3.832672], [1.527625, 4.305125, 4.236158], [4.305125, 4.027375, 3.832672], [-0.277719, 0.0, 6.051622], [3.055219, 2.7775, 6.051622], [0.0, 0.0, 0.0], [2.7775, 2.7775, 0.0], [0.0, 0.0, 4.034415], [2.7775, 2.7775, 4.034415], [2.7775, 0.0, 2.017207], [0.0, 2.7775, 2.017207], [2.7775, 0.0, 6.051622], [0.0, 2.7775, 6.051622]]}, "structure_after_relaxing_A": {"symbols": ["O", "O", "O", "O", "O", "O", "O", "O", "O", "O", "O", "O", "Ti", "Ti", "Ti", "Ti", "Ba", "Ba", "Ba", "Ba"], "cell": [[5.555, 0.0, 0.0], [0.0, 5.555, 0.0], [0.0, 0.0, 8.088409]], "positions": [[1.388738, 1.38878, 8.088371], [4.166238, 1.38872, 3.8e-05], [1.388762, 4.16628, 8.088371], [4.166262, 4.16622, 3.8e-05], [-1.8e-05, -4.8e-05, 2.022102], [2.777518, 2.777452, 2.022102], [1.388738, 1.38878, 4.044243], [4.166238, 1.38872, 4.044166], [1.388762, 4.16628, 4.044243], [4.166262, 4.16622, 4.044166], [5.555018, 4.8e-05, 6.066307], [2.777482, 2.777548, 6.066307], [0.0, 0.0, -0.0], [2.7775, 2.7775, -0.0], [0.0, 0.0, 4.044205], [2.7775, 2.7775, 4.044205], [2.777435, -2.6e-05, 2.022102], [6.5e-05, 2.777474, 2.022102], [2.777565, 2.6e-05, 6.066307], [-6.5e-05, 2.777526, 6.066307]]}}], "superlattice": {"thicknesses_A": {"Ba₀.₅Ca₀.₅Hf₀.₂₅Ti₀.₇₅O₃": 22.0, "BaTiO₃": 26.3}, "atoms_held": [1, 3, 6, 8, 11, 14, 17, 20, 23, 26, 29, 31, 34, 36, 39, 42, 45, 48, 51, 53, 56, 59, 63, 66, 70, 73, 76, 79, 82, 85, 89, 92, 95, 98, 102, 105, 108, 111, 115, 118], "structure_before_relaxing_A": {"symbols": ["O", "O", "O", "O", "O", "O", "O", "O", "O", "O", "O", "O", "O", "O", "O", "O", "O", "O", "O", "O", "O", "O", "O", "O", "O", "O", "O", "O", "O", "O", "O", "O", "O", "Hf", "Hf", "Hf", "Ti", "Ti", "Ti", "Ti", "Ti", "Ti", "Ti", "Ti", "Ba", "Ba", "Ba", "Ca", "Ca", "Ca", "Ba", "Ba", "Ca", "Ca", "Ca", "O", "O", "O", "O", "O", "O", "O", "O", "O", "O", "O", "O", "O", "O", "O", "O", "O", "O", "O", "O", "O", "O", "O", "O", "O", "O", "O", "O", "O", "O", "O", "O", "O", "O", "O", "O", "O", "O", "O", "Ti", "Ti", "Ti", "Ti", "Ti", "Ti", "Ti", "Ti", "Ti", "Ti", "Ti", "Ti", "Ti", "Ba", "Ba", "Ba", "Ba", "Ba", "Ba", "Ba", "Ba", "Ba", "Ba", "Ba", "Ba", "Ba"], "cell": [[5.555, 0.0, 0.0], [0.0, 5.555, 0.0], [-0.016838, 0.016327, 48.270906]], "positions": [[1.182288, 1.673567, 48.000012], [1.193003, 1.663177, 7.723134], [1.18688, 1.669114, 15.717162], [3.937934, 1.260715, 7.983358], [3.931811, 1.266652, 15.977386], [1.610942, 4.300222, 0.01067], [1.604819, 4.306159, 8.004698], [1.598696, 4.312096, 15.998726], [4.349751, 3.903697, 8.264922], [4.343628, 3.909634, 16.25895], [0.108214, 0.245335, 2.061641], [0.102091, 0.251272, 10.055669], [0.095968, 0.257209, 18.049697], [2.555309, 2.659254, 2.024836], [2.549186, 2.665191, 10.018864], [2.543063, 2.671128, 18.012892], [1.308859, 1.46879, 4.20876], [1.302736, 1.474727, 12.202788], [1.296613, 1.480664, 20.196816], [4.169432, 1.397238, 4.012501], [4.163309, 1.403175, 12.006529], [4.157186, 1.409112, 20.000557], [1.379444, 4.163698, 3.981527], [1.373321, 4.169635, 11.975555], [1.367198, 4.175572, 19.969583], [4.240017, 4.092147, 3.785267], [4.233894, 4.098084, 11.779295], [4.227771, 4.104021, 19.773323], [5.440663, 5.315602, 5.932387], [5.43454, 5.321539, 13.926415], [2.993568, 2.901683, 5.969191], [2.987445, 2.90762, 13.963219], [2.981322, 2.913557, 21.957247], [0.0, 0.0, 0.0], [5.548877, 0.005937, 7.994028], [5.542754, 0.011874, 15.988056], [2.771377, 2.783437, 7.994028], [2.765254, 2.789374, 15.988056], [5.551938, 0.002968, 3.997014], [5.545815, 0.008905, 11.991042], [5.539692, 0.014842, 19.98507], [2.774438, 2.780468, 3.997014], [2.768315, 2.786405, 11.991042], [2.762192, 2.792342, 19.98507], [2.807428, 5.527649, 2.048755], [2.801305, 5.533586, 10.042783], [2.795182, 5.539523, 18.036811], [0.068992, 2.727519, 2.110485], [0.062869, 2.733456, 10.104513], [0.056746, 2.739393, 18.098541], [2.741448, 0.033288, 5.945273], [2.735325, 0.039225, 13.939301], [5.479884, 2.833417, 5.883543], [5.473761, 2.839354, 13.877571], [5.467638, 2.845291, 21.871599], [1.3719, 1.405107, 24.005641], [1.3719, 1.405107, 32.09405], [1.3719, 1.405107, 40.182459], [4.1494, 1.405047, 24.005717], [4.1494, 1.405047, 32.094126], [4.1494, 1.405047, 40.182535], [4.166238, 1.38872, 3.8e-05], [1.371924, 4.182607, 24.005641], [1.371924, 4.182607, 32.09405], [1.371924, 4.182607, 40.182459], [4.149424, 4.182547, 24.005717], [4.149424, 4.182547, 32.094126], [4.149424, 4.182547, 40.182535], [4.166262, 4.16622, 3.8e-05], [5.538144, 0.016279, 26.027781], [5.538144, 0.016279, 34.11619], [5.538144, 0.016279, 42.204599], [2.76068, 2.793779, 26.027781], [2.76068, 2.793779, 34.11619], [2.76068, 2.793779, 42.204599], [1.3719, 1.405107, 28.049922], [1.3719, 1.405107, 36.138331], [1.3719, 1.405107, 44.22674], [4.1494, 1.405047, 28.049845], [4.1494, 1.405047, 36.138254], [4.1494, 1.405047, 44.226663], [1.371924, 4.182607, 28.049922], [1.371924, 4.182607, 36.138331], [1.371924, 4.182607, 44.22674], [4.149424, 4.182547, 28.049845], [4.149424, 4.182547, 36.138254], [4.149424, 4.182547, 44.226663], [5.53818, 0.016375, 21.983577], [5.53818, 0.016375, 30.071986], [5.53818, 0.016375, 38.160395], [5.53818, 0.016375, 46.248804], [2.760644, 2.793875, 30.071986], [2.760644, 2.793875, 38.160395], [2.760644, 2.793875, 46.248804], [5.538162, 0.016327, 24.005679], [5.538162, 0.016327, 32.094088], [5.538162, 0.016327, 40.182497], [2.760662, 2.793827, 24.005679], [2.760662, 2.793827, 32.094088], [2.760662, 2.793827, 40.182497], [2.7775, 2.7775, -0.0], [5.538162, 0.016327, 28.049884], [5.538162, 0.016327, 36.138293], [5.538162, 0.016327, 44.226702], [2.760662, 2.793827, 28.049884], [2.760662, 2.793827, 36.138293], [2.760662, 2.793827, 44.226702], [2.760597, 0.016301, 26.027781], [2.760597, 0.016301, 34.11619], [2.760597, 0.016301, 42.204599], [5.538227, 2.793801, 26.027781], [5.538227, 2.793801, 34.11619], [5.538227, 2.793801, 42.204599], [2.760727, 0.016353, 21.983577], [2.760727, 0.016353, 30.071986], [2.760727, 0.016353, 38.160395], [2.760727, 0.016353, 46.248804], [5.538097, 2.793853, 30.071986], [5.538097, 2.793853, 38.160395], [5.538097, 2.793853, 46.248804]]}, "structure_after_relaxing_A": {"symbols": ["O", "O", "O", "O", "O", "O", "O", "O", "O", "O", "O", "O", "O", "O", "O", "O", "O", "O", "O", "O", "O", "O", "O", "O", "O", "O", "O", "O", "O", "O", "O", "O", "O", "Hf", "Hf", "Hf", "Ti", "Ti", "Ti", "Ti", "Ti", "Ti", "Ti", "Ti", "Ba", "Ba", "Ba", "Ca", "Ca", "Ca", "Ba", "Ba", "Ca", "Ca", "Ca", "O", "O", "O", "O", "O", "O", "O", "O", "O", "O", "O", "O", "O", "O", "O", "O", "O", "O", "O", "O", "O", "O", "O", "O", "O", "O", "O", "O", "O", "O", "O", "O", "O", "O", "O", "O", "O", "O", "O", "Ti", "Ti", "Ti", "Ti", "Ti", "Ti", "Ti", "Ti", "Ti", "Ti", "Ti", "Ti", "Ti", "Ba", "Ba", "Ba", "Ba", "Ba", "Ba", "Ba", "Ba", "Ba", "Ba", "Ba", "Ba", "Ba"], "cell": [[5.555, 0.0, 0.0], [0.0, 5.555, 0.0], [-0.016838, 0.016327, 48.270906]], "positions": [[1.273766, 1.590286, 48.303014], [1.193003, 1.663177, 7.723134], [1.189485, 1.666288, 15.726163], [3.937934, 1.260715, 7.983358], [3.927441, 1.262947, 15.987063], [1.593675, 4.259819, 0.001356], [1.604819, 4.306159, 8.004698], [1.609567, 4.317547, 15.987697], [4.349751, 3.903697, 8.264922], [4.346927, 3.899389, 16.252586], [0.074803, 0.215987, 2.104743], [0.102091, 0.251272, 10.055669], [0.079051, 0.24808, 18.066676], [2.621187, 2.703666, 2.066676], [2.549186, 2.665191, 10.018864], [2.551387, 2.70642, 18.024383], [1.327732, 1.503002, 4.212717], [1.302736, 1.474727, 12.202788], [1.312782, 1.516739, 20.147188], [4.179806, 1.436947, 4.03255], [4.163309, 1.403175, 12.006529], [4.15265, 1.480669, 19.987057], [1.386726, 4.185573, 4.000807], [1.373321, 4.169635, 11.975555], [1.356324, 4.214709, 20.012133], [4.238, 4.123481, 3.837747], [4.233894, 4.098084, 11.779295], [4.204255, 4.169042, 19.879551], [5.444967, 5.340698, 5.947727], [5.43454, 5.321539, 13.926415], [2.995269, 2.90481, 5.991652], [2.987445, 2.90762, 13.963219], [2.882411, 2.837834, 21.991545], [0.000201, -0.016846, 0.00839], [5.548877, 0.005937, 7.994028], [5.539838, 0.002957, 16.011375], [2.771377, 2.783437, 7.994028], [2.762316, 2.789861, 15.965322], [5.537135, -0.080155, 4.000119], [5.545815, 0.008905, 11.991042], [5.53833, -0.075641, 20.045092], [2.766806, 2.731809, 4.056969], [2.768315, 2.786405, 11.991042], [2.731954, 2.713604, 19.948983], [2.790939, 5.528798, 2.057469], [2.801305, 5.533586, 10.042783], [2.78911, 5.524898, 18.05041], [0.042751, 2.658062, 2.154614], [0.062869, 2.733456, 10.104513], [0.018668, 2.679081, 18.152692], [2.738977, 0.022348, 5.954618], [2.735325, 0.039225, 13.939301], [5.468358, 2.79296, 5.919661], [5.473761, 2.839354, 13.877571], [5.443344, 2.567214, 21.995202], [1.357574, 1.473144, 23.874567], [1.3719, 1.405107, 32.09405], [1.371421, 1.395203, 40.168874], [4.164917, 1.460707, 23.939072], [4.1494, 1.405047, 32.094126], [4.165259, 1.391885, 40.170097], [3.993823, 1.298655, 0.005452], [1.361174, 4.204023, 23.925966], [1.371924, 4.182607, 32.09405], [1.374872, 4.18393, 40.170602], [4.162355, 4.208739, 23.978406], [4.149424, 4.182547, 32.094126], [4.163733, 4.186144, 40.172714], [4.326896, 3.932077, 0.292963], [5.548945, 0.029026, 25.944679], [5.538144, 0.016279, 34.11619], [5.542224, 0.016547, 42.215], [2.742378, 2.788745, 26.041525], [2.76068, 2.793779, 34.11619], [2.758544, 2.787621, 42.139565], [1.334394, 1.394032, 28.03255], [1.3719, 1.405107, 36.138331], [1.372374, 1.38072, 44.224378], [4.119515, 1.403829, 28.024303], [4.1494, 1.405047, 36.138254], [4.159544, 1.392537, 44.199261], [1.333195, 4.193142, 28.026806], [1.371924, 4.182607, 36.138331], [1.369483, 4.154827, 44.20073], [4.120403, 4.183036, 28.018905], [4.149424, 4.182547, 36.138254], [4.13834, 4.170632, 44.188864], [5.478717, 0.066196, 21.961826], [5.531469, 0.014279, 30.043315], [5.53818, 0.016375, 38.160395], [5.507662, -0.019468, 46.217166], [2.755767, 2.79428, 30.087085], [2.760644, 2.793875, 38.160395], [2.789787, 2.81874, 46.19022], [5.524493, -0.069687, 24.005928], [5.538162, 0.016327, 32.094088], [5.52335, 0.028161, 40.129839], [2.754274, 2.736506, 23.879722], [2.760662, 2.793827, 32.094088], [2.744287, 2.805849, 40.209988], [2.767264, 2.76024, 0.139471], [5.59123, 0.010563, 28.078639], [5.538162, 0.016327, 36.138293], [5.527044, 0.055632, 44.140026], [2.813942, 2.786968, 27.981955], [2.760662, 2.793827, 36.138293], [2.758268, 2.842697, 44.280056], [2.766717, 0.006977, 25.997186], [2.760597, 0.016301, 34.11619], [2.755463, 0.025568, 42.177768], [5.545114, 2.776064, 25.987128], [5.538227, 2.793801, 34.11619], [5.53499, 2.803173, 42.180776], [2.744517, -0.017476, 21.983128], [2.768903, 0.014804, 30.065947], [2.760727, 0.016353, 38.160395], [2.746648, 0.039889, 46.178171], [5.544525, 2.792258, 30.064795], [5.538097, 2.793853, 38.160395], [5.537312, 2.792608, 46.217991]]}}, "run_times": ["r²SCAN relaxation of a strained layer in the DFT code, 4 runs (20 atoms): 28 to 121 s each on 16 vCPUs (AMD EPYC).", "r²SCAN bands and permittivity of a strained layer in the DFT code (20 atoms): 94 s on 16 vCPUs (AMD EPYC).", "r²SCAN, HSE06, dielectric-dependent hybrid and spin–orbit levels of a strained layer in the DFT code, 2 runs (20 atoms): 98 to 169 s each on 16 vCPUs (AMD EPYC).", "r²SCAN bands and permittivity of a strained layer in the DFT code (20 atoms): 488 s on 16 vCPUs (Intel Xeon).", "r²SCAN relaxation of the superlattice (120 atoms): 560 s on 16 vCPUs (AMD EPYC)."]}